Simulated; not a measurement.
{"property": "hyperfine couplings of a paramagnetic defect, as ESR and ENDOR would see them", "host": "α-quartz SiO₂", "formula": "SiO2", "defect": "C on a site of Si next to P on a site of Si", "symbol": "C_Si–P_Si", "charge": 0, "spin_S": "1/2", "method": "Every coupling is calculated by DFT, and not measured, in the plane-wave PAW program VASP 6.6.1 (a patched build), with the tensors as in Szász, Hornos, Marsman and Gali (Phys. Rev. B 88, 075202). Each is under its method's name: the screened hybrid HSE06; DD-PBE0, an unscreened hybrid with a share of 1/ε∞ = 0.417 of exact exchange (with ε∞ from r²SCAN in our DFT code); the meta-GGA r²SCAN; or the GGA PBEsol. With less exact exchange a trapped carrier tends to spread further. The cell has 144 sites, on r²SCAN's lattice from our DFT code, with the Γ point alone, a cutoff of 400 eV and the PAW files C, O, P_GW and Si_GW. The starting structure and the spin came from an earlier search over sites, shapes and spins, in r²SCAN and HSE06 in our DFT code. HSE06 relaxed it at that spin, aiming at forces under 0.05 eV/Å. Each method was then made self-consistent at that one structure and spin, from HSE06's orbitals. The contact term includes VASP's perturbative term for the core's polarisation at C and O, which VASP finds with a GGA's potential in every method. It leaves out the frozen core's polarisation at P and Si. The calculation is scalar-relativistic, with no spin–orbit coupling, and so has no g shift and no orbital term. It has no vibrations either. Nuclear spins, moments and abundances are from EasySpin's table, after Stone (IAEA INDC(NDS)-0658 and 0650).", "lab_check": "For nuclei other than transition-metal guests' own, the method passed its check against 73 measured couplings of 45 centres: HSE06's median error in a coupling's size was 7%, with 65 within 30%. DD-PBE0's was 7%, r²SCAN's 10% and PBEsol's 19%. HSE06's median error in 16 measured quadrupole couplings' sizes was 8%, and 58 of 71 centres had the point group of their source's model. Signs weren't checked, and many of the measured values were read from abstracts or from others' tables. Another 8 measured centres have no finished calculation.", "known_error": "In tests in HSE06 on a few centres, the largest coupling of the atom with the most spin changed by up to 7% in a cell twice as large (5 centres, in SiC, AlN, Si₃N₄ and HfO₂), by up to 3% with a higher cutoff and finer grids (9 centres), and by under 1% when relaxed further (10). In the first two of those tests, weaker couplings changed by up to 11% and 6%. All of those were at the Γ point. For five more centres in smaller cells of InGaZnO₄, In₂O₃ and ZnO, three of them at a mean-value point, the higher cutoff and finer grids changed none by over 4%. In narrower gaps the spin reaches further, and the errors are larger: for Se⁺ in Si, in PBEsol, 512 sites on a mesh changed the nearest Si's coupling by about 20%, and a weaker one by over a factor of two. Each PAW file was tested on a few small radicals or free ions, against all-electron X2C in PySCF in the same functional, with the coupling's operator by our own code. Each isotope below has VASP's error in a for the worst test with s-like spin, and for the worst with pure p or d spin, whose a comes from polarisation alone, where there was such a test. Those errors are percentages of the all-electron HSE06 value, and a positive one lies on the side away from zero. With p or d spin, much of r²SCAN's and PBEsol's difference from HSE06 in a is this error in the core's treatment, so b and the atoms' spins compare the functionals more fairly. The field gradients weren't tested in that way. Quadrupole couplings of B, Zn, Ga, Ge and In may be somewhat off. Searching 61 defects again, with three times the random moves, found a lower state at 7 of their 183 stable charges (4%).", "definitions": "Couplings are for H = S·A·I, with the state's whole spin S, and include the sign of the isotope's magnetic moment. The isotropic part a is the contact term. The axial part b is half of the dipolar principal value of largest size, so an axial tensor has a + 2b along its axis and a − b across it. At g = 2, 28.0 MHz splits a line by 1 mT. Vzz is the electric field gradient's principal value of largest size, and η is |Vxx − Vyy|/|Vzz|. In the methods other than HSE06, b and Vzz are from the principal values whose axes lie nearest to HSE06's. An atom's spin is the net spin, in electrons, of all the space that is nearer to it than to any other atom, so a vacancy's is shared among its neighbours. The parts by angular momentum are those within its PAW sphere, which misses much of a diffuse orbital and can take in some of a neighbour's. Places are in Å from the defect's middle. They and the axes are in the Cartesian frame of the primitive cell below. A small v is a vacancy.", "notes": ["In the search this charge was never the lowest, at any Fermi level in the gap, so it would be seen only out of equilibrium, as after light or irradiation."], "structure_in_HSE06": {"in_words": "One C lies 0.91 Å from a 4-fold site of Si, with 3 O at 1.35 to 1.37 Å. One P lies on a 4-fold site of Si, with 4 O at 1.45 to 1.58 Å. Those two atoms are 4.01 Å apart.", "atoms_as_element_x_y_z_spin": ["C -0.99 -1.20 1.26 0.66", "P 0.99 1.20 -1.26 0.00", "O -1.39 -1.79 0.11 0.09", "O -1.33 0.11 1.28 0.09", "O 0.29 -1.44 1.69 0.10", "O 0.60 -0.14 -0.86 0.00", "O 2.44 1.26 -1.85 0.00", "O 1.01 2.28 -0.11 0.00", "O 0.06 1.85 -2.36 0.00"]}, "spin_on_all_atoms_by_element": {"HSE06": {"C": 0.66, "O": 0.31, "P": 0.0, "Si": 0.03}, "DD-PBE0": {"C": 0.68, "O": 0.3, "P": 0.0, "Si": 0.02}, "r²SCAN": {"C": 0.66, "O": 0.31, "P": 0.0, "Si": 0.03}, "PBEsol": {"C": 0.61, "O": 0.35, "P": 0.0, "Si": 0.04}}, "isotopes": {"¹³C": {"I": "1/2", "γ/2π_MHz/T": 10.708, "natural_abundance_percent": 1.07, "tests_on_radicals": {"with s-like spin": {"all_electron_a_in_HSE06_MHz": 288, "VASP's_error_percent": {"HSE06": 1, "r²SCAN": 9, "PBEsol": 5}}, "with pure p spin": {"all_electron_a_in_HSE06_MHz": 83.2, "VASP's_error_percent": {"HSE06": 5, "r²SCAN": 40, "PBEsol": 19}}, "VASP's_error_in_b_in_HSE06_percent": 3}}, "³¹P": {"I": "1/2", "γ/2π_MHz/T": 17.251, "natural_abundance_percent": 100.0, "tests_on_radicals": {"with s-like spin": {"all_electron_a_in_HSE06_MHz": 1159, "VASP's_error_percent": {"HSE06": 2, "r²SCAN": -4, "PBEsol": 3}}, "with pure p spin": {"all_electron_a_in_HSE06_MHz": 131, "VASP's_error_percent": {"HSE06": 14, "r²SCAN": -21, "PBEsol": 31}}, "VASP's_error_in_b_in_HSE06_percent": -1}}, "¹⁷O": {"I": "5/2", "γ/2π_MHz/T": -5.774, "Q_barn": -0.0256, "natural_abundance_percent": 0.038, "tests_on_radicals": {"with s-like spin": {"all_electron_a_in_HSE06_MHz": -275, "VASP's_error_percent": {"HSE06": 3, "r²SCAN": 15, "PBEsol": 6}}, "with pure p spin": {"all_electron_a_in_HSE06_MHz": -58.8, "VASP's_error_percent": {"HSE06": 5, "r²SCAN": 69, "PBEsol": 19}}, "VASP's_error_in_b_in_HSE06_percent": 2}}, "²⁹Si": {"I": "1/2", "γ/2π_MHz/T": -8.465, "natural_abundance_percent": 4.6832, "tests_on_radicals": {"with s-like spin": {"all_electron_a_in_HSE06_MHz": -416, "VASP's_error_percent": {"HSE06": 1, "r²SCAN": -5, "PBEsol": 2}}, "with pure p spin": {"all_electron_a_in_HSE06_MHz": -145, "VASP's_error_percent": {"HSE06": 3, "r²SCAN": -15, "PBEsol": 8}}, "VASP's_error_in_b_in_HSE06_percent": -1}}}, "about_the_shells": "No symmetry was imposed on the runs. The approximate point group has those of the crystal's operations that keep the nearby atoms within 0.07 Å (0.2 Å in a flexible network, if its bonds match), and the main spins and their couplings within 15%, in HSE06 or on a mesh if one was run. Spins and tensors are averaged over it, since the supercell and its k-point often have less symmetry than the defect. Where they split like nuclei by more than that, the group found is too low. A shell is the nuclei of one element that lie about as far from the defect's middle and whose principal values match within about 5% of the largest, by symmetry or by chance. Its values are their mean, and its place, neighbours and axis are those of one of them. Only the defect's own atoms, those with the most spin and the most strongly coupled are given, and none that lies nearly as close to the defect's image in the next cell. The values are for one frozen structure, whose spin can be gathered on fewer atoms than ESR finds. A real centre that hops or tunnels between like distortions shows their average, and one on another of the host's sites may differ.", "approximate_point_group": "C1", "shells": [{"nucleus": "¹³C", "count": 1, "role": "the defect's own and the one with the most spin in HSE06", "place_Å": "-0.99 -1.20 1.26", "neighbours": "3 O at 1.35 to 1.37 Å", "spin_on_each_atom": {"HSE06": 0.66, "DD-PBE0": 0.68, "r²SCAN": 0.664, "PBEsol": 0.614}, "spin_in_its_sphere_in_HSE06": {"s": 0.073, "p": 0.351}, "isotropic_a_MHz": {"HSE06": 482, "DD-PBE0": 505, "r²SCAN": 533, "PBEsol": 429}, "core's_part_of_a_in_HSE06_MHz": -73.2, "axial_b_MHz": {"HSE06": 71.8, "DD-PBE0": 74.3, "r²SCAN": 74.1, "PBEsol": 65.0}, "principal_values_in_HSE06_MHz": [626, 410, 410], "axis_of_b_in_HSE06": "-0.58 -0.44 0.69"}, {"nucleus": "³¹P", "count": 1, "role": "the defect's own", "place_Å": "0.99 1.20 -1.26", "from_the_nearest_atom_with_the_most_spin_Å": 4.01, "neighbours": "4 O at 1.45 to 1.58 Å", "spin_on_each_atom": {"HSE06": 0.0, "DD-PBE0": 0.0, "r²SCAN": 0.0, "PBEsol": 0.0}, "isotropic_a_MHz": {"HSE06": 1.17, "DD-PBE0": 1.03, "r²SCAN": 1.82, "PBEsol": 3.49}, "axial_b_MHz": {"HSE06": 0.4, "DD-PBE0": 0.4, "r²SCAN": 0.41, "PBEsol": 0.39}, "principal_values_in_HSE06_MHz": [1.97, 0.8, 0.74], "axis_of_b_in_HSE06": "-0.48 -0.61 0.63"}, {"nucleus": "¹⁷O", "count": 1, "place_Å": "-1.39 -1.79 0.11", "from_the_nearest_atom_with_the_most_spin_Å": 1.35, "neighbours": "1 C at 1.35 Å and 1 Si at 1.61 Å", "spin_on_each_atom": {"HSE06": 0.087, "DD-PBE0": 0.083, "r²SCAN": 0.084, "PBEsol": 0.093}, "spin_in_its_sphere_in_HSE06": {"s": 0.005, "p": 0.055}, "isotropic_a_MHz": {"HSE06": -51.3, "DD-PBE0": -51.5, "r²SCAN": -60.1, "PBEsol": -50.8}, "core's_part_of_a_in_HSE06_MHz": 9.89, "axial_b_MHz": {"HSE06": -14.9, "DD-PBE0": -14.9, "r²SCAN": -14.8, "PBEsol": -14.7}, "principal_values_in_HSE06_MHz": [-81.1, -36.9, -35.9], "axis_of_b_in_HSE06": "-0.44 -0.37 0.82", "quadrupole_coupling_eQVzz/h_MHz": {"HSE06": -10.1, "DD-PBE0": -10.3, "r²SCAN": -9.97, "PBEsol": -9.62}, "η_in_HSE06": 0.04}, {"nucleus": "¹⁷O", "count": 1, "place_Å": "0.29 -1.44 1.69", "from_the_nearest_atom_with_the_most_spin_Å": 1.37, "neighbours": "1 C at 1.37 Å and 1 Si at 1.63 Å", "spin_on_each_atom": {"HSE06": 0.095, "DD-PBE0": 0.092, "r²SCAN": 0.094, "PBEsol": 0.101}, "spin_in_its_sphere_in_HSE06": {"s": 0.002, "p": 0.068}, "isotropic_a_MHz": {"HSE06": -16.2, "DD-PBE0": -17.5, "r²SCAN": -24.7, "PBEsol": -13.9}, "core's_part_of_a_in_HSE06_MHz": 13.2, "axial_b_MHz": {"HSE06": -18.1, "DD-PBE0": -18.2, "r²SCAN": -18.3, "PBEsol": -17.7}, "principal_values_in_HSE06_MHz": [-52.4, 2.42, 1.36], "axis_of_b_in_HSE06": "0.82 0.28 -0.49", "quadrupole_coupling_eQVzz/h_MHz": {"HSE06": -9.24, "DD-PBE0": -9.41, "r²SCAN": -9.12, "PBEsol": -8.8}, "η_in_HSE06": 0.39}, {"nucleus": "¹⁷O", "count": 1, "place_Å": "-1.33 0.11 1.28", "from_the_nearest_atom_with_the_most_spin_Å": 1.35, "neighbours": "1 C at 1.35 Å and 1 Si at 1.62 Å", "spin_on_each_atom": {"HSE06": 0.088, "DD-PBE0": 0.084, "r²SCAN": 0.085, "PBEsol": 0.094}, "spin_in_its_sphere_in_HSE06": {"s": 0.002, "p": 0.06}, "isotropic_a_MHz": {"HSE06": -19.1, "DD-PBE0": -20.3, "r²SCAN": -26.6, "PBEsol": -16.7}, "core's_part_of_a_in_HSE06_MHz": 11.6, "axial_b_MHz": {"HSE06": -16.5, "DD-PBE0": -16.4, "r²SCAN": -16.5, "PBEsol": -16.1}, "principal_values_in_HSE06_MHz": [-52.0, -3.13, -2.07], "axis_of_b_in_HSE06": "0.47 0.63 -0.62", "quadrupole_coupling_eQVzz/h_MHz": {"HSE06": -9.43, "DD-PBE0": -9.62, "r²SCAN": -9.3, "PBEsol": -8.96}, "η_in_HSE06": 0.27}, {"nucleus": "¹⁷O", "count": 1, "place_Å": "-2.58 -2.60 3.22", "from_the_nearest_atom_with_the_most_spin_Å": 2.89, "neighbours": "2 Si at 1.60 Å", "spin_on_each_atom": {"HSE06": 0.027, "DD-PBE0": 0.026, "r²SCAN": 0.027, "PBEsol": 0.03}, "spin_in_its_sphere_in_HSE06": {"s": 0.002, "p": 0.01}, "isotropic_a_MHz": {"HSE06": -20.5, "DD-PBE0": -19.8, "r²SCAN": -23.7, "PBEsol": -24.0}, "core's_part_of_a_in_HSE06_MHz": 1.55, "axial_b_MHz": {"HSE06": -2.71, "DD-PBE0": -2.69, "r²SCAN": -3.01, "PBEsol": -2.77}, "principal_values_in_HSE06_MHz": [-26.0, -17.8, -17.8], "axis_of_b_in_HSE06": "-0.56 -0.51 0.66", "quadrupole_coupling_eQVzz/h_MHz": {"HSE06": -5.54, "DD-PBE0": -5.63, "r²SCAN": -5.29, "PBEsol": -5.25}, "η_in_HSE06": 0.12}, {"nucleus": "²⁹Si", "count": 1, "place_Å": "-1.42 -2.92 -1.03", "from_the_nearest_atom_with_the_most_spin_Å": 2.89, "neighbours": "4 O at 1.61 to 1.62 Å", "spin_on_each_atom": {"HSE06": 0.013, "DD-PBE0": 0.011, "r²SCAN": 0.014, "PBEsol": 0.017}, "spin_in_its_sphere_in_HSE06": {"s": 0.001, "p": 0.004, "d": 0.005}, "isotropic_a_MHz": {"HSE06": -9.35, "DD-PBE0": -6.99, "r²SCAN": -11.2, "PBEsol": -14.0}, "axial_b_MHz": {"HSE06": -1.84, "DD-PBE0": -1.68, "r²SCAN": -1.96, "PBEsol": -2.15}, "principal_values_in_HSE06_MHz": [-13.0, -7.9, -7.13], "axis_of_b_in_HSE06": "0.44 0.90 -0.02"}, {"nucleus": "²⁹Si", "count": 1, "place_Å": "0.88 -2.79 2.39", "from_the_nearest_atom_with_the_most_spin_Å": 2.7, "neighbours": "4 O at 1.61 to 1.63 Å", "spin_on_each_atom": {"HSE06": 0.005, "DD-PBE0": 0.004, "r²SCAN": 0.005, "PBEsol": 0.006}, "spin_in_its_sphere_in_HSE06": {"p": 0.002, "d": 0.002}, "isotropic_a_MHz": {"HSE06": -4.45, "DD-PBE0": -3.55, "r²SCAN": -4.12, "PBEsol": -5.37}, "axial_b_MHz": {"HSE06": -1.42, "DD-PBE0": -1.36, "r²SCAN": -1.44, "PBEsol": -1.56}, "principal_values_in_HSE06_MHz": [-7.3, -3.22, -2.83], "axis_of_b_in_HSE06": "0.84 -0.54 -0.06"}], "agreement_between_methods": {"about": "Each is against HSE06. The overlap is 1 − Σ|s − s′|/Σ(|s| + |s′|) over all atoms, and is 1 where their spins are the same. The counts and the mean are over the shells above that have a principal value of 5 MHz or more in HSE06, and the mean is of the changes' sizes, in the principal value whose axis lies nearest to that of HSE06's largest.", "DD-PBE0": {"overlap_of_the_atoms'_spins": 0.98, "shells_with_the_same_sign_of_a": "7 of 7", "same_strongest_shell": true, "mean_change_in_the_largest_principal_value_percent": 7}, "r²SCAN": {"overlap_of_the_atoms'_spins": 0.99, "shells_with_the_same_sign_of_a": "7 of 7", "same_strongest_shell": true, "mean_change_in_the_largest_principal_value_percent": 12}, "PBEsol": {"overlap_of_the_atoms'_spins": 0.95, "shells_with_the_same_sign_of_a": "7 of 7", "same_strongest_shell": true, "mean_change_in_the_largest_principal_value_percent": 13}}, "host_crystal": {"space_group": "P3_221", "primitive_cell_Å": ["4.9192 0.0000 0.0000", "-2.4596 4.2602 0.0000", "0.0000 0.0000 5.4160"], "supercell_matrix": [[-2, 1, 0], [-2, -3, 0], [2, 1, 2]], "nearest_image_Å": 13}, "run_times": ["a rough start in PBEsol or PBEsol+U, an HSE06 relaxation, and the couplings in HSE06 and then in the three other methods, in VASP (144 atoms): 6,048 s on 16 vCPUs (AMD EPYC)."]}